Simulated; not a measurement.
{"formula": "MoO3", "space_group": "P6_3", "property": "phonon spectrum", "method": {"name": "harmonic phonons by finite displacements in r²SCAN", "program": "The DFT code for the forces and phonopy 4.13 for the dynamical matrices, with our own scripts for the force constants, their interpolation and the sums", "known_error": "In our tests of r²SCAN on insulators without moments, the highest optical frequency at Γ, without any longitudinal shift, was typically 1.3% from the measured one (91 crystals) and the entropy at 298 K 1.2% (62), with nine in ten within about 6 and 4%, but one soft polar mode was 30% too low. Those tests had phonopy's usual interpolation, and not this one, which hasn't been tested against measurement. It's least sure for the softest sound waves, which it can make too stiff or too soft, and so for the displacements, above all in layers, chains or molecules."}, "notes": ["The force constants are from frozen waves at 4 distinct wavevectors, on a superlattice that is at least 9 Å across. One further wave was calculated apart, and the interpolation doesn't use it.", "The LO–TO splitting is from Born charges and ε∞ found by perturbation theory with r²SCAN.", "On a superlattice under 10 Å across the displacements may be off by 5% or more, since it has few of the long waves on which they rest.", "The sums over the modes are given whether or not the crystal survives to each temperature, and leave out anharmonicity and thermal expansion.", "An instability between the calculated wavevectors could be missed, as could a weak one to a uniform strain.", "The Debye temperature is that of a Debye spectrum with the same mean frequency, and can lie far from the usual one, which rests on the sound waves.", "The remaining notes are on the crystal's structure and ground state.", "The gap in r²SCAN is typically 20 to 30% too narrow, by our tests."], "caution": "The crystal's structure or ground state is in some doubt; see the notes after the results.", "structure": {"cell": {"a": 4.937, "c": 4.629}, "sites": [["Mo", "2b", "1/3", "2/3", 0], ["O", "6c", 0.0007, 0.3733, 0.8224]], "relaxed_in": "r²SCAN", "starting_structure": "a calculated one from the Alexandria database"}, "values": {"has_imaginary_modes": false, "highest_frequency_cm-1": 986, "optical_frequencies_at_gamma_cm-1": [155, 155, 213, 213, 218, 292, 292, 292, 336, 376, 389, 389, 402, 402, 448, 714, 714, 779, 779, 801, 986], "frequencies_at_zone_boundary_cm-1": {"M": [75, 124, 144, 153, 180, 194, 212, 242, 246, 315, 318, 332, 379, 383, 396, 400, 412, 443, 685, 781, 789, 827, 944, 972], "A": [81, 81, 101, 101, 195, 195, 245, 245, 291, 291, 331, 331, 359, 359, 430, 430, 431, 431, 690, 690, 794, 794, 959, 959], "L": [110, 110, 136, 136, 170, 170, 265, 265, 299, 299, 333, 333, 378, 378, 395, 395, 424, 424, 737, 737, 769, 769, 950, 950]}, "dispersion_cm-1": {"(ζ, 0, 0)": {"ζ = 0": [0, 0, 0, 155, 155, 213, 213, 218, 292, 292, 336, 363, 376, 389, 389, 402, 419, 448, 714, 779, 779, 801, 939, 986], "ζ = 1/8*": [26, 37, 48, 155, 161, 205, 212, 230, 282, 297, 334, 363, 369, 387, 392, 405, 418, 447, 711, 779, 781, 805, 940, 985], "ζ = 1/4*": [51, 73, 94, 153, 172, 201, 211, 242, 266, 306, 331, 342, 377, 384, 394, 408, 413, 445, 702, 778, 784, 814, 940, 982], "ζ = 3/8*": [69, 106, 130, 152, 181, 195, 212, 245, 251, 314, 323, 331, 380, 383, 394, 404, 411, 443, 690, 780, 788, 823, 942, 976], "ζ = 1/2": [75, 124, 144, 153, 180, 194, 212, 242, 246, 315, 318, 332, 379, 383, 396, 400, 412, 443, 685, 781, 789, 827, 944, 972]}, "(ζ, ζ, 0)": {"ζ = 0": [0, 0, 0, 155, 155, 213, 213, 218, 292, 292, 336, 363, 376, 389, 389, 402, 419, 448, 714, 779, 779, 801, 939, 986], "ζ = 1/6*": [65, 85, 103, 149, 175, 201, 211, 244, 260, 309, 330, 336, 375, 387, 393, 406, 414, 443, 707, 771, 787, 816, 941, 979], "ζ = 1/4*": [101, 123, 130, 148, 177, 197, 217, 240, 247, 314, 321, 330, 374, 388, 396, 401, 418, 437, 712, 771, 786, 823, 943, 966], "ζ = 1/3*": [132, 132, 136, 155, 155, 203, 220, 237, 237, 316, 316, 332, 375, 390, 390, 405, 427, 427, 721, 777, 777, 824, 952, 952], "ζ = 1/2": [75, 124, 144, 153, 180, 194, 212, 242, 246, 315, 318, 332, 379, 383, 396, 400, 412, 443, 685, 781, 789, 827, 944, 972]}, "(0, 0, ζ)": {"ζ = 0": [0, 0, 0, 155, 155, 213, 213, 218, 292, 292, 321, 376, 389, 389, 402, 402, 415, 448, 714, 714, 779, 779, 929, 986], "ζ = 1/8*": [22, 25, 59, 147, 150, 216, 218, 223, 279, 306, 321, 372, 378, 383, 401, 416, 418, 447, 698, 735, 758, 794, 932, 983], "ζ = 1/4*": [42, 52, 115, 130, 134, 218, 224, 244, 268, 316, 321, 361, 363, 370, 414, 419, 428, 442, 686, 733, 757, 802, 939, 978], "ζ = 3/8*": [60, 79, 105, 119, 162, 213, 234, 257, 268, 311, 323, 346, 356, 364, 424, 424, 432, 436, 683, 708, 778, 802, 949, 969], "ζ = 1/2": [81, 81, 101, 101, 195, 195, 245, 245, 291, 291, 331, 331, 359, 359, 430, 430, 431, 431, 690, 690, 794, 794, 959, 959]}}, "density_of_states": {"bin_width_cm-1": 50, "percent_of_modes": [0, 4, 11, 9, 6, 8, 12, 13, 12, 0, 0, 0, 0, 1, 6, 8, 2, 0, 4, 4]}, "mean_frequency_cm-1": 413, "mean_frequency_by_element_cm-1": {"Mo": 272, "O": 460}, "debye_temperature_of_the_mean_frequency_K": 792, "widest_gap_cm-1": 235, "branch_groups": [{"branches": 18, "range_cm-1": [0, 448], "kinetic_energy_percent": {"O": 71, "Mo": 29}}, {"branches": 4, "range_cm-1": [683, 827], "kinetic_energy_percent": {"O": 85, "Mo": 15}}, {"branches": 2, "range_cm-1": [926, 986], "kinetic_energy_percent": {"O": 92}}], "zero_point_energy_meV_per_atom": 76.8, "vibrational_free_energy_meV_per_atom": {"50 K": 77, "100 K": 75, "200 K": 67, "298 K": 53, "600 K": -27, "1000 K": -186}, "vibrational_entropy_J_per_K_mol_atoms": {"50 K": 1.0, "100 K": 4.0, "200 K": 11.3, "298 K": 17.7, "600 K": 32.0, "1000 K": 43.9}, "isochoric_heat_capacity_J_per_K_mol_atoms": {"50 K": 2.3, "100 K": 7.0, "200 K": 14.0, "298 K": 17.9, "600 K": 22.5, "1000 K": 24.0}, "isochoric_specific_heat_at_298_K_J_per_g_K": 0.496, "mean_on_site_force_constant_N_per_m": {"Mo": 704, "O": 261}, "rms_displacement_along_one_axis_at_298_K_Å": {"Mo": 0.068, "O": 0.089}, "rms_displacement_along_one_axis_at_0_K_Å": {"Mo": 0.033, "O": 0.057}, "rms_displacement_by_axis_at_298_K_Å": {"Mo": {"c": 0.057, "perpendicular to c": 0.073}, "O": {"c": 0.085, "perpendicular to c": 0.091}}}, "measured": ["Measured on MoO3 (Pnma): Debye temperature 340 K (calorimetric, specific heat).", "Measured on MoO3 (orthorhombic, Pnma): heat capacity 75 J/(mol K) (298 K).", "Measured on MoO3 (Pnma): heat capacity 74 J/(mol K) (298 K).", "Measured on MoO3 (orthorhombic alpha, Pnma): highest zone-centre phonon 994 cm⁻¹ (powder, micro-Raman).", "Measured on MoO3 (Pnma): highest zone-centre phonon 1004 cm⁻¹ (298 K, b_u Mo-O1 stretch, infrared spectroscopy).", "Measured on MoO3 (Pnma): highest zone-centre phonon 996 cm⁻¹ (298 K, b_u Mo-O1 stretch, infrared spectroscopy).", "Measured on MoO3 (Pnma): standard entropy 18.68 cal/(mol K), or 19.54 J/(K·mol of atoms) (298 K).", "Measured on MoO3 (orthorhombic, Pnma): standard entropy 77.7 J/(mol K) (298 K).", "Measured on MoO3 (orthorhombic, Pnma): standard entropy 19.4 J/(K·mol of atoms) (298 K)."], "ground_state": {"method": "r²SCAN", "program": "dft", "energy_above_hull_meV_per_atom": 52, "magnetic_order": "none"}, "notes_on_the_results": {"notes": ["For the interpolation, each force constant, apart from the dipoles' part, which is summed by Ewald's method, is shared among its pair's periodic images, with weights that fall as the seventh power of their distance, and the shares are then adjusted to meet Born and Huang's conditions of rotational invariance and zero stress. That leaves the modes at the superlattice's own wavevectors as they were calculated.", "Calculated apart, the lowest mode is 47 cm⁻¹ at q = (1/5, 0, 0), where the interpolation gives 41. Wavevectors q are in the reciprocal axes of the conventional cell.", "The optical frequencies at Γ are without the shift of the longitudinal modes, which takes none above the highest.", "The zone's boundary is listed only where a wave doubles the cell. The softest mode there has 65% of its kinetic energy on Mo and 35% on O, and moves the atoms mostly perpendicular to c. O moves furthest.", "The dispersion's lines are in the reciprocal axes of the conventional cell, and run from Γ up to the wave that doubles the primitive cell. A point with * is interpolated, which is least sure for the lowest branches, and can make a real mode imaginary, or an imaginary one real. At ζ = 0 the longitudinal modes have their shift for that direction. On a superlattice under 10 Å across, a low mode with * can be off by half or more, as one was in our test of HfVGe.", "The remaining notes are on the crystal's structure and ground state.", "The crystal lies 52 meV per atom above another structure of this formula, one from the Materials Project in space group P2_1/c.", "Another structure of this formula, a measured one (COD 9014987) in space group Pnma, lies 24 meV per atom below the crystal."]}, "run_times": {"this_property": ["r²SCAN single point, 10 runs (8 atoms): from 8 s to 15 s (both of those: 6×6×6 k-mesh) on 4 vCPUs (AMD EPYC), summing to 2.2 min.", "r²SCAN single point, 40 runs: from 6 s (16 atoms, 108 k-points) to 20 s (40 atoms, 30 k-points) on 16 vCPUs (AMD EPYC), summing to 7.5 min.", "r²SCAN DFPT permittivity and Born charges with their ground state (8 atoms, 6×6×6 k-mesh, further k-points of its own for the field's response): 8 s on 16 vCPUs (AMD EPYC).", "phonopy, phonon spectrum and thermal properties from given force constants (8 atoms): 3 s on 4 vCPUs (AMD EPYC).", "phonopy, phonon spectrum and thermal properties from given force constants (8 atoms): 15 s on 1 vCPU (Intel Xeon).", "phonopy, phonon density of states from given force constants (8 atoms): 7 s on 1 vCPU (Intel Xeon).", "phonopy, phonon dispersion from given force constants (8 atoms): 1 s on 1 vCPU (Intel Xeon).", "Together these used 2.2 vCPU-hours."]}}